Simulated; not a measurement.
{"formula": "CdZn3Se4", "space_group": "P-43m", "property": "point defect", "of": {"defect": "interstitial Zn"}, "method": {"name": "r²SCAN supercell at one k-point, searched from several starting structures in PBEsol, corrected for its size, and set against HSE06's band edges", "program": "VASP 6.6.1, with our DFT code for the band edges and the permittivity, and pydefect 0.10.1 for the correction", "known_error": "This sort of defect wasn't checked systematically, but donors' levels deeper than 0.1 eV were 0.4 eV from measured ones on average, and anion vacancies' 0.6 eV; formation energies were 0.5 eV off for Schottky and Frenkel pairs, nearly all in halides, and a like calculation of neutral oxygen vacancies was 0.8 eV off."}, "notes": ["Charges from +2 to 0 were calculated, in a supercell of 48 atoms whose images lie 10.0 Å apart. There, at one mean-value k-point, away from Γ, VASP relaxed seven defect structures with PBEsol, and then, with r²SCAN, the best at each charge that the defect held. A relaxation stops, often at its first step in the second functional, once it is predicted to gain under 4 meV more in the first or 8 meV in the second, and that gain is counted. One that runs out of steps may have up to 50 meV left. The size correction (after Kumagai and Oba) uses a static permittivity of 9.7.", "Only its likeliest places were calculated, so a lower one may have been missed. Only the nearest neighbours are listed, so longer bonds may be left out.", "The remaining notes are on the crystal's structure and ground state.", "The gap in r²SCAN is typically 20 to 30% too narrow, by our tests."], "caution": "Some of these results are doubtful; see the notes after them.", "structure": {"cell": {"a": 5.783}, "sites": [["Cd", "1a", 0, 0, 0], ["Zn", "3c", 0, 0.5, 0.5], ["Se", "4e", 0.2615, 0.2615, 0.2615]], "relaxed_in": "r²SCAN", "starting_structure": "a calculated one from the Materials Project"}, "values": {"host_band_gap_eV": 2.1, "stable_charges": [2, 1, 0], "further_charges_may_be_stable": true, "transition_levels": [{"charges": "+2/+1", "above_valence_band_eV": 2.02, "below_conduction_band_eV": 0.08, "kind": "shallow donor"}, {"charges": "+1/0", "above_valence_band_eV": 2.08, "below_conduction_band_eV": 0.02, "kind": "shallow donor"}], "formation_energy_with_fermi_level_at_valence_band_top_eV": {"+2": -0.86, "+1": 1.16, "0": 3.24}, "formation_energy_with_fermi_level_in_mid_gap_eV": 1.23, "growth_for_these_energies": {"favours_the_defect": "most", "chemical_potentials_from_elements_at_0_K_eV": {"Zn": -0.17}, "in_equilibrium_with": ["the phases into which the crystal would decompose, in its place", "elemental Cd", "solid CdSe from the Materials Project", "solid ZnSe from the Materials Project"]}, "opposite_growth": {"chemical_potentials_from_elements_at_0_K_eV": {"Zn": -1.7}, "in_equilibrium_with": ["the phases into which the crystal would decompose, in its place", "elemental Se", "solid ZnSe from the Materials Project"], "adds_to_formation_energy_eV": 1.53}}, "ground_state": {"method": "r²SCAN", "program": "our DFT code", "energy_above_hull_meV_per_atom": 14, "magnetic_order": "none"}, "notes_on_the_results": {"notes": ["Aligned by the mean electrostatic potential, HSE06's valence-band top lies 0.32 eV below r²SCAN's, and its conduction-band bottom 0.21 eV above r²SCAN's, whose gap is 1.57 eV with the supercell's settings. Unless it is said below, a deep level stays put while those edges move, so its depth changes by that edge's shift.", "The level (+2/+1) is shallow: no deeper state of its electron was found by a search that began in PBEsol, and a hydrogen-like model with a calculated band mass of 0.13 free-electron masses binds it by roughly 0.075 eV. The level (+1/0) is shallow: no deeper state of its electron was found by a search that began in PBEsol, and a hydrogen-like model with a calculated band mass of 0.13 free-electron masses binds it by roughly 0.019 eV.", "At a charge of +2, it has 4 Se at 2.44 Å.", "At a charge of 0 it or the atoms near it can rearrange, but the best such structure that was found misses being stable by 0.00 eV where it comes nearest: it has 4 Se at 2.76 Å, 4 Zn at 2.83 to 2.90 Å and 2 Cd at 2.87 Å.", "These energies put the crystal 14 meV per atom above its competing phases of other formulas, which is within the functional's error, so it is taken as level with them, which narrows the chemical potentials' range or fixes them. From its element at 0 K, whatever else that would form, it costs 0.17 eV less.", "No run was made at a negative charge, since the search stops where PBEsol shows no level of the defect's own for more electrons, so such a state isn't ruled out.", "With the Fermi level less than 0.43 eV above the valence-band top its energy is below zero, so it would form until it had pushed the Fermi level back.", "The remaining notes are on the crystal's structure and ground state.", "Learned potentials relaxed some other structures of this formula and put them higher, and DFT didn't calculate them, so one may still be lower."]}, "run_times": {"this_property": ["Our DFT code, r²SCAN single point (8 atoms, 54 k-points): 6 s on 4 vCPUs (Intel Xeon).", "Our DFT code, HSE06 single point (8 atoms, 54 k-points): 16 s on 16 vCPUs (Intel Xeon).", "Our DFT code, r²SCAN single point with band energies (8 atoms, 5×5×5 k-mesh, bands at 4 k-points): 6 s on 4 vCPUs (Intel Xeon).", "Our DFT code, r²SCAN DFPT Γ-point phonons, permittivity and Born charges with their ground state (8 atoms, 5×5×5 k-mesh, 7×7×7 k-mesh for the density and further k-points of its own for the field's response): 54 s on 16 vCPUs (Intel Xeon).", "pydefect, finite-size charge corrections, 7 runs: 2 to 4 s each on 4 vCPUs, summing to 19 s.", "Its runs, timed or not, include those on the perfect crystal, and any on an element, but not those behind its hull of competing phases."]}}